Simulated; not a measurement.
{"formula": "RbCaAlS3", "space_group": "Cmcm", "property": "effective masses", "method": {"name": "r²SCAN+rVV10 without spin–orbit coupling or phonons, as the bare bands' conductivity masses, averaged over each edge's carriers at 300 K", "program": "The DFT code and BoltzTraP2 26.3.1", "known_error": "In our tests against HSE06 with spin–orbit coupling, r²SCAN's mean masses were 8% off for the electrons of 12 semiconductors and 13% off for the holes of nine, which were mostly too light."}, "notes": ["A carrier's mass is the harmonic mean over directions.", "The distance to the next band is the least at one k-point, among the states within 0.1 eV of the edge.", "The remaining notes are on the crystal's structure and ground state.", "The gap in r²SCAN+rVV10 is typically 20 to 30% too narrow, by our tests."], "values": {"electron_mass_mₑ": 0.49, "electron_masses_by_direction_mₑ": {"along a": 0.23, "along c": 0.8, "along b": 2.3}, "electron_density_of_states_mass_mₑ": 0.66, "effective_density_of_conduction_states_at_300_K_per_cm3": 1.4e+19, "conduction_bottom_at": "Γ", "distance_to_the_next_conduction_band_eV": 0.07, "hole_mass_mₑ": 1.2, "hole_masses_by_direction_mₑ": {"along a": 0.45, "along b": 9.8, "along c": 15}, "hole_density_of_states_mass_mₑ": 3.2, "effective_density_of_valence_states_at_300_K_per_cm3": 1.4e+20, "valence_top_at": "Γ", "distance_to_the_next_valence_band_eV": 0.0}, "structure": {"cell": {"a": 3.926, "b": 14.694, "c": 10.975}, "sites": [["Rb", "4c", 0, 0.2626, 0.25], ["Ca", "4a", 0, 0, 0], ["Al", "4c", 0, 0.5444, 0.25], ["S", "4c", 0, 0.9506, 0.25], ["S", "8f", 0, 0.3781, 0.5786]], "relaxed_in": "r²SCAN+rVV10", "starting_structure": "a calculated one from the Open Quantum Materials Database"}, "ground_state": {"method": "r²SCAN+rVV10", "program": "dft", "energy_above_hull_meV_per_atom": 75, "magnetic_order": "none"}, "run_times": {"this_property": ["r²SCAN+rVV10 single point with band energies, 6 runs (12 atoms, 48 k-points): from 7 s (bands at 48 k-points) to 13 s (bands at 320 k-points) on 16 vCPUs (Intel Xeon), summing to 58 s.", "BoltzTraP2, band interpolation and Boltzmann transport (12 atoms, 6 bands, 642 irreducible k-points): 23 s on 4 vCPUs (Intel Xeon).", "Together these used 17 vCPU-minutes."]}}